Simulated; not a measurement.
{"series": "Monolayers with Ti on the site of a cation", "what_changes": "the host", "about": "These values are gathered from the members' own records, and the series may have further members that aren't given here. A pair of members is compared in the methods that have both. The methods disagree on it if two put it in opposite orders, each by more than any stated margin, and it's otherwise too close to tell if one is within that margin. Signs are counted likewise. A percentage is null where the mean size is within the margin. Agreement between methods doesn't show that they're right.", "quantities": [{"quantity": "the neutral defect's formation energy, with every element from its own phase, in eV", "methods_and_checks": ["Plane-wave DFT, of single defects or pairs in free-standing monolayers, in cells of 72 to 252 sites at Γ, with no spin–orbit coupling. Each charge's lowest shape and spin was searched for, and charged cells are corrected to a lone defect. HSE06, r²SCAN+rVV10 and rev-vdW-DF2 are relaxed on their own lattices. The screened hybrid, whose exact exchange follows the sheet's screening, is a single point on HSE06's structure. X_Y is X on a site of Y, v a vacancy, ad an adatom and i an interstitial. The levels missed their lab check, by about 15% of the gap against 12 that were measured on substrates, and ordered those no better than chance. HSE06's type of doping was right in 24 of 26 cases. No formation energy was checked against a measurement."], "members": [{"member": "Ti_Mo in MoS₂", "HSE06": -0.01, "r²SCAN+rVV10": -0.21, "rev-vdW-DF2": -0.04}, {"member": "Ti_W in WS₂", "HSE06": -0.25, "r²SCAN+rVV10": -0.48, "rev-vdW-DF2": -0.3}, {"member": "Ti_W in WSe₂", "HSE06": -0.68, "r²SCAN+rVV10": -0.89, "rev-vdW-DF2": -0.66}, {"member": "Ti_Mo in MoSe₂", "HSE06": -0.3, "r²SCAN+rVV10": -0.44, "rev-vdW-DF2": -0.23}, {"member": "Ti_Mo in MoTe₂", "HSE06": -0.57, "r²SCAN+rVV10": -0.64, "rev-vdW-DF2": -0.44}, {"member": "Ti_B in h-BN", "note": "The defect bends or strains the whole cell, so its energies depend on the cell's size, and a substrate would change them.", "HSE06": 3.35, "r²SCAN+rVV10": 3.47, "rev-vdW-DF2": 3.58}, {"member": "Ti_In in InSe", "HSE06": -0.14, "r²SCAN+rVV10": 0.18, "rev-vdW-DF2": 0.25}, {"member": "Ti_Hf in HfS₂", "HSE06": 1.05, "r²SCAN+rVV10": 1.03, "rev-vdW-DF2": 0.92}, {"member": "Ti_Zr in ZrS₂", "HSE06": 1.06, "r²SCAN+rVV10": 1.07, "rev-vdW-DF2": 0.95}, {"member": "Ti_Hf in HfSe₂", "HSE06": 0.9, "r²SCAN+rVV10": 0.86, "rev-vdW-DF2": 0.75}, {"member": "Ti_Zr in ZrSe₂", "HSE06": 0.98, "r²SCAN+rVV10": 0.99, "rev-vdW-DF2": 0.85}, {"member": "Ti_Pt in PtSe₂", "note": "Its reservoir is a metal that HSE06 suits poorly.", "HSE06": -1.84, "r²SCAN+rVV10": -2.12, "rev-vdW-DF2": -1.85}, {"member": "Ti_Pt in PtS₂", "note": "Its reservoir is a metal that HSE06 suits poorly.", "HSE06": -2.45, "r²SCAN+rVV10": -2.69, "rev-vdW-DF2": -2.41}, {"member": "Ti_Sn in SnS₂", "HSE06": -2.46, "r²SCAN+rVV10": -2.32, "rev-vdW-DF2": -2.19}, {"member": "Ti_Sn in SnSe₂", "HSE06": -2.12, "r²SCAN+rVV10": -1.99, "rev-vdW-DF2": -1.83}, {"member": "Ti_Pd in PdSe₂", "note": "Its reservoir is a metal that HSE06 suits poorly.", "HSE06": -0.29, "r²SCAN+rVV10": -0.93, "rev-vdW-DF2": -0.73}, {"member": "Ti_Ga in GaSe", "HSE06": 0.18, "r²SCAN+rVV10": 0.45, "rev-vdW-DF2": 0.59}, {"member": "Ti_Ga in GaS", "HSE06": -0.04, "r²SCAN+rVV10": 0.26, "rev-vdW-DF2": 0.37}, {"member": "Ti_Mo in MoSi₂N₄", "HSE06": -0.17, "r²SCAN+rVV10": -0.37, "rev-vdW-DF2": -0.32}, {"member": "Ti_W in WSi₂N₄", "HSE06": -0.29, "r²SCAN+rVV10": -0.51, "rev-vdW-DF2": -0.45}, {"member": "Ti_Sn in SnO", "HSE06": -2.17, "r²SCAN+rVV10": -1.83, "rev-vdW-DF2": -1.82}, {"member": "Ti_Mo in MoSSe", "HSE06": -0.22, "r²SCAN+rVV10": -0.39, "rev-vdW-DF2": -0.21}, {"member": "Ti_W in WSSe", "note": "At the charge 0, r²SCAN+rVV10 has another shape or spin than HSE06, and rev-vdW-DF2 starts from that.", "HSE06": -0.51, "r²SCAN+rVV10": -0.73, "rev-vdW-DF2": -0.52}, {"member": "Ti_W in WTe₂", "HSE06": -1.15, "r²SCAN+rVV10": -1.31, "rev-vdW-DF2": -1.07}, {"member": "Ti_Zr in ZrNCl", "HSE06": 1.1, "r²SCAN+rVV10": 1.14, "rev-vdW-DF2": 1.07}], "agreement": {"margin": 0.1, "all methods": {"on_each_member's_sign": {"agree": 22, "disagree": 1, "too_close_to_tell": 2}, "on_each_pair's_order": {"agree": 266, "disagree": 5, "too_close_to_tell": 29}}, "r²SCAN+rVV10 against HSE06": {"on_each_member's_sign": {"agree": 22, "disagree": 1, "too_close_to_tell": 2}, "on_each_pair's_order": {"agree": 268, "disagree": 5, "too_close_to_tell": 27}, "mean_difference": -0.0544, "mean_absolute_difference_as_percent_of_the_mean_size": 19.4, "mean_absolute_difference_in_changes_between_members_as_percent_of_their_mean_size": 17.7}, "rev-vdW-DF2 against HSE06": {"on_each_member's_sign": {"agree": 22, "disagree": 1, "too_close_to_tell": 2}, "on_each_pair's_order": {"agree": 266, "disagree": 3, "too_close_to_tell": 31}, "mean_difference": 0.052, "mean_absolute_difference_as_percent_of_the_mean_size": 16.9, "mean_absolute_difference_in_changes_between_members_as_percent_of_their_mean_size": 16.7}}}, {"quantity": "the (+1/0) level, in eV above the middle of each method's own gap", "methods_and_checks": ["Plane-wave DFT, of single defects or pairs in free-standing monolayers, in cells of 72 to 252 sites at Γ, with no spin–orbit coupling. Each charge's lowest shape and spin was searched for, and charged cells are corrected to a lone defect. HSE06, r²SCAN+rVV10 and rev-vdW-DF2 are relaxed on their own lattices. The screened hybrid, whose exact exchange follows the sheet's screening, is a single point on HSE06's structure. X_Y is X on a site of Y, v a vacancy, ad an adatom and i an interstitial. The levels missed their lab check, by about 15% of the gap against 12 that were measured on substrates, and ordered those no better than chance. HSE06's type of doping was right in 24 of 26 cases. No formation energy was checked against a measurement."], "members": [{"member": "Ti_Mo in MoS₂", "note": "HSE06's gap is 2.22 eV.", "HSE06": -1.13, "screened hybrid": -1.1, "r²SCAN+rVV10": -1.08, "rev-vdW-DF2": -1.09}, {"member": "Ti_W in WS₂", "note": "HSE06's gap is 2.36 eV. The defect overlaps its images, so this value depends on the cell's size. In r²SCAN+rVV10 it moves by -0.17 eV from Γ to the zone's boundary.", "HSE06": -1.27, "screened hybrid": -1.24, "r²SCAN+rVV10": -1.16, "rev-vdW-DF2": -1.18}, {"member": "Ti_W in WSe₂", "note": "HSE06's gap is 2.08 eV.", "HSE06": -1.12, "screened hybrid": -1.09, "r²SCAN+rVV10": -1.02, "rev-vdW-DF2": -1.01}, {"member": "Ti_Mo in MoSe₂", "note": "HSE06's gap is 1.98 eV.", "HSE06": -1.0, "screened hybrid": -0.97, "r²SCAN+rVV10": -0.92, "rev-vdW-DF2": -0.93}, {"member": "Ti_Mo in MoTe₂", "note": "HSE06's gap is 1.57 eV.", "HSE06": -0.75, "screened hybrid": -0.72, "r²SCAN+rVV10": -0.7, "rev-vdW-DF2": -0.74}, {"member": "Ti_B in h-BN", "note": "HSE06's gap is 5.67 eV.", "HSE06": -1.34, "screened hybrid": -1.25, "r²SCAN+rVV10": -1.48, "rev-vdW-DF2": -1.11}, {"member": "Ti_In in InSe", "note": "HSE06's gap is 2.27 eV.", "HSE06": -0.45, "screened hybrid": -0.41, "r²SCAN+rVV10": -0.25, "rev-vdW-DF2": 0.11}, {"member": "Ti_Hf in HfS₂", "note": "No such level was found in or near the gap, though a (+2/0) level was."}, {"member": "Ti_Zr in ZrS₂", "note": "No such level was found in or near the gap, though a (+2/0) level was."}, {"member": "Ti_Hf in HfSe₂", "note": "No such level was found in or near the gap."}, {"member": "Ti_Zr in ZrSe₂", "note": "No such level was found in or near the gap."}, {"member": "Ti_Pt in PtSe₂", "note": "HSE06's gap is 1.98 eV.", "HSE06": -1.06, "screened hybrid": -0.98, "r²SCAN+rVV10": -0.96, "rev-vdW-DF2": -0.82}, {"member": "Ti_Pt in PtS₂", "note": "HSE06's gap is 2.69 eV.", "HSE06": -1.29, "screened hybrid": -1.23, "r²SCAN+rVV10": -1.18, "rev-vdW-DF2": -1.04}, {"member": "Ti_Sn in SnS₂", "note": "HSE06's gap is 2.52 eV. In HSE06 and the screened hybrid the perfect sheet's own level for trapped holes is deeper than this one or within 0.2 eV of it, so in this step the defect holds them little better, if at all. At the charge +1, r²SCAN+rVV10 has another shape or spin than HSE06, and rev-vdW-DF2 starts from that. In HSE06 the charge +1 is never the lowest (negative U).", "HSE06": -1.04, "screened hybrid": -1.24, "r²SCAN+rVV10": -1.25, "rev-vdW-DF2": -1.07}, {"member": "Ti_Sn in SnSe₂", "note": "HSE06's gap is 1.52 eV. In the screened hybrid the perfect sheet's own level for trapped holes is deeper than this one or within 0.2 eV of it, so in this step the defect holds them little better, if at all. At the charge +1 the carrier is lower when spread over the cell in r²SCAN+rVV10, where a higher state that holds it is counted. In the screened hybrid the charge +1 is never the lowest (negative U).", "HSE06": -0.6, "screened hybrid": -0.81, "r²SCAN+rVV10": -0.93, "rev-vdW-DF2": -0.55}, {"member": "Ti_Pd in PdSe₂", "note": "HSE06's gap is 2.21 eV. At the charge +1 the carrier is lower when spread over the cell in r²SCAN+rVV10, where a higher state that holds it is counted.", "HSE06": -0.79, "screened hybrid": -1.03, "r²SCAN+rVV10": -1.26, "rev-vdW-DF2": -1.39}, {"member": "Ti_Ga in GaSe", "note": "HSE06's gap is 2.85 eV.", "HSE06": -0.85, "screened hybrid": -0.82, "r²SCAN+rVV10": -0.67, "rev-vdW-DF2": -0.24}, {"member": "Ti_Ga in GaS", "note": "HSE06's gap is 3.24 eV.", "HSE06": -0.83, "screened hybrid": -0.82, "r²SCAN+rVV10": -0.64, "rev-vdW-DF2": -0.39}, {"member": "Ti_Mo in MoSi₂N₄", "note": "HSE06's gap is 2.28 eV.", "HSE06": -1.42, "screened hybrid": -1.41}, {"member": "Ti_W in WSi₂N₄", "note": "No such level was found in or near the gap."}, {"member": "Ti_Sn in SnO", "note": "HSE06's gap is 3.99 eV. At the charge +1, r²SCAN+rVV10 has another shape or spin than HSE06, and rev-vdW-DF2 starts from that.", "HSE06": -0.07, "screened hybrid": 0.19, "r²SCAN+rVV10": -0.34, "rev-vdW-DF2": -0.45}, {"member": "Ti_Mo in MoSSe", "note": "HSE06's gap is 2.10 eV.", "HSE06": -1.02, "screened hybrid": -1.0, "r²SCAN+rVV10": -0.98, "rev-vdW-DF2": -1.01}, {"member": "Ti_W in WSSe", "note": "HSE06's gap is 2.24 eV. The defect overlaps its images, so this value depends on the cell's size. In r²SCAN+rVV10 it moves by -0.15 eV from Γ to the zone's boundary. At the charge 0, r²SCAN+rVV10 has another shape or spin than HSE06, and rev-vdW-DF2 starts from that.", "HSE06": -1.17, "screened hybrid": -1.14, "r²SCAN+rVV10": -1.08, "rev-vdW-DF2": -1.08}, {"member": "Ti_W in WTe₂", "note": "HSE06's gap is 1.53 eV.", "HSE06": -0.82, "screened hybrid": -0.79, "r²SCAN+rVV10": -0.75, "rev-vdW-DF2": -0.77}, {"member": "Ti_Zr in ZrNCl", "note": "No such level was found in or near the gap, though a (+2/0) level was."}], "agreement": {"margin": 0.1, "all methods": {"on_each_member's_sign": {"agree": 17, "disagree": 2}, "on_each_pair's_order": {"agree": 102, "disagree": 17, "too_close_to_tell": 52}}, "screened hybrid against HSE06": {"on_each_member's_sign": {"agree": 18, "disagree": 0, "too_close_to_tell": 1}, "on_each_pair's_order": {"agree": 127, "disagree": 0, "too_close_to_tell": 44}, "mean_difference": 0.00842, "mean_absolute_difference_as_percent_of_the_mean_size": 8.1, "mean_absolute_difference_in_changes_between_members_as_percent_of_their_mean_size": 29.5}, "r²SCAN+rVV10 against HSE06": {"on_each_member's_sign": {"agree": 17, "disagree": 0, "too_close_to_tell": 1}, "on_each_pair's_order": {"agree": 98, "disagree": 11, "too_close_to_tell": 44}, "mean_difference": -0.00278, "mean_absolute_difference_as_percent_of_the_mean_size": 16.8, "mean_absolute_difference_in_changes_between_members_as_percent_of_their_mean_size": 58.1}, "rev-vdW-DF2 against HSE06": {"on_each_member's_sign": {"agree": 16, "disagree": 1, "too_close_to_tell": 1}, "on_each_pair's_order": {"agree": 92, "disagree": 14, "too_close_to_tell": 47}, "mean_difference": 0.102, "mean_absolute_difference_as_percent_of_the_mean_size": 23.3, "mean_absolute_difference_in_changes_between_members_as_percent_of_their_mean_size": 86.8}}}, {"quantity": "the (0/-1) level, in eV above the middle of each method's own gap", "methods_and_checks": ["Plane-wave DFT, of single defects or pairs in free-standing monolayers, in cells of 72 to 252 sites at Γ, with no spin–orbit coupling. Each charge's lowest shape and spin was searched for, and charged cells are corrected to a lone defect. HSE06, r²SCAN+rVV10 and rev-vdW-DF2 are relaxed on their own lattices. The screened hybrid, whose exact exchange follows the sheet's screening, is a single point on HSE06's structure. X_Y is X on a site of Y, v a vacancy, ad an adatom and i an interstitial. The levels missed their lab check, by about 15% of the gap against 12 that were measured on substrates, and ordered those no better than chance. HSE06's type of doping was right in 24 of 26 cases. No formation energy was checked against a measurement."], "members": [{"member": "Ti_Mo in MoS₂", "note": "HSE06's gap is 2.22 eV.", "HSE06": -0.2, "screened hybrid": -0.18, "r²SCAN+rVV10": -0.18, "rev-vdW-DF2": -0.2}, {"member": "Ti_W in WS₂", "note": "HSE06's gap is 2.36 eV.", "HSE06": -0.32, "screened hybrid": -0.3, "r²SCAN+rVV10": -0.28, "rev-vdW-DF2": -0.29}, {"member": "Ti_W in WSe₂", "note": "HSE06's gap is 2.08 eV.", "HSE06": -0.28, "screened hybrid": -0.25, "r²SCAN+rVV10": -0.22, "rev-vdW-DF2": -0.25}, {"member": "Ti_Mo in MoSe₂", "note": "HSE06's gap is 1.98 eV.", "HSE06": -0.19, "screened hybrid": -0.17, "r²SCAN+rVV10": -0.15, "rev-vdW-DF2": -0.2}, {"member": "Ti_Mo in MoTe₂", "note": "HSE06's gap is 1.57 eV.", "HSE06": -0.13, "screened hybrid": -0.11, "r²SCAN+rVV10": -0.1, "rev-vdW-DF2": -0.14}, {"member": "Ti_B in h-BN", "note": "HSE06's gap is 5.67 eV. In r²SCAN+rVV10, rev-vdW-DF2 and r²SCAN+rVV10 with spin–orbit coupling electrons reach far into the cell's vacuum, so that state may not be bound.", "HSE06": 2.18, "screened hybrid": 2.36, "r²SCAN+rVV10": 1.97, "rev-vdW-DF2": 2.18}, {"member": "Ti_In in InSe", "note": "HSE06's gap is 2.27 eV.", "HSE06": 0.88, "screened hybrid": 0.84, "r²SCAN+rVV10": 0.91}, {"member": "Ti_Hf in HfS₂", "note": "HSE06's gap is 2.18 eV.", "HSE06": 0.58, "screened hybrid": 0.61, "r²SCAN+rVV10": 0.7, "rev-vdW-DF2": 0.67}, {"member": "Ti_Zr in ZrS₂", "note": "HSE06's gap is 2.05 eV.", "HSE06": 0.69, "screened hybrid": 0.73, "r²SCAN+rVV10": 0.78, "rev-vdW-DF2": 0.66}, {"member": "Ti_Hf in HfSe₂", "note": "HSE06's gap is 1.36 eV.", "HSE06": 0.26, "screened hybrid": 0.32, "r²SCAN+rVV10": 0.4, "rev-vdW-DF2": 0.35}, {"member": "Ti_Zr in ZrSe₂", "note": "HSE06's gap is 1.21 eV.", "HSE06": 0.35, "screened hybrid": 0.43, "r²SCAN+rVV10": 0.45, "rev-vdW-DF2": 0.31}, {"member": "Ti_Pt in PtSe₂", "note": "HSE06's gap is 1.98 eV.", "HSE06": 0.69, "screened hybrid": 0.91, "r²SCAN+rVV10": 0.93, "rev-vdW-DF2": 0.89}, {"member": "Ti_Pt in PtS₂", "note": "HSE06's gap is 2.69 eV.", "HSE06": 0.95, "screened hybrid": 1.1, "r²SCAN+rVV10": 1.15, "rev-vdW-DF2": 1.11}, {"member": "Ti_Sn in SnS₂", "note": "HSE06's gap is 2.52 eV.", "HSE06": 0.68, "screened hybrid": 0.72, "r²SCAN+rVV10": 0.8, "rev-vdW-DF2": 0.78}, {"member": "Ti_Sn in SnSe₂", "note": "HSE06's gap is 1.52 eV.", "HSE06": 0.52, "screened hybrid": 0.57, "r²SCAN+rVV10": 0.56}, {"member": "Ti_Pd in PdSe₂", "note": "HSE06's gap is 2.21 eV.", "HSE06": 0.67, "screened hybrid": 0.69, "r²SCAN+rVV10": 0.69, "rev-vdW-DF2": 0.69}, {"member": "Ti_Ga in GaSe", "note": "HSE06's gap is 2.85 eV.", "HSE06": 0.61, "screened hybrid": 0.58, "r²SCAN+rVV10": 0.62, "rev-vdW-DF2": 0.91}, {"member": "Ti_Ga in GaS", "note": "HSE06's gap is 3.24 eV.", "HSE06": 0.8, "screened hybrid": 0.75, "r²SCAN+rVV10": 0.8, "rev-vdW-DF2": 0.9}, {"member": "Ti_Mo in MoSi₂N₄", "note": "HSE06's gap is 2.28 eV.", "HSE06": -0.35, "screened hybrid": -0.36, "r²SCAN+rVV10": -0.33, "rev-vdW-DF2": -0.26}, {"member": "Ti_W in WSi₂N₄", "note": "HSE06's gap is 2.64 eV.", "HSE06": -0.57, "screened hybrid": -0.54, "r²SCAN+rVV10": -0.5, "rev-vdW-DF2": -0.42}, {"member": "Ti_Sn in SnO", "note": "HSE06's gap is 3.99 eV.", "HSE06": 1.17, "screened hybrid": 1.14, "r²SCAN+rVV10": 1.15, "rev-vdW-DF2": 1.26}, {"member": "Ti_Mo in MoSSe", "note": "HSE06's gap is 2.10 eV.", "HSE06": -0.16, "screened hybrid": -0.14, "r²SCAN+rVV10": -0.13, "rev-vdW-DF2": -0.16}, {"member": "Ti_W in WSSe", "note": "HSE06's gap is 2.24 eV. At the charge 0, r²SCAN+rVV10 has another shape or spin than HSE06, and rev-vdW-DF2 starts from that.", "HSE06": -0.27, "screened hybrid": -0.25, "r²SCAN+rVV10": -0.23, "rev-vdW-DF2": -0.26}, {"member": "Ti_W in WTe₂", "note": "HSE06's gap is 1.53 eV.", "HSE06": -0.17, "screened hybrid": -0.15, "r²SCAN+rVV10": -0.13, "rev-vdW-DF2": -0.13}, {"member": "Ti_Zr in ZrNCl", "note": "No such level was found in or near the gap."}], "agreement": {"margin": 0.1, "all methods": {"on_each_member's_sign": {"agree": 23, "disagree": 0, "too_close_to_tell": 1}, "on_each_pair's_order": {"agree": 220, "disagree": 4, "too_close_to_tell": 52}}, "screened hybrid against HSE06": {"on_each_member's_sign": {"agree": 24, "disagree": 0}, "on_each_pair's_order": {"agree": 230, "disagree": 1, "too_close_to_tell": 45}, "mean_difference": 0.0379, "mean_absolute_difference_as_percent_of_the_mean_size": 9.0, "mean_absolute_difference_in_changes_between_members_as_percent_of_their_mean_size": 9.3}, "r²SCAN+rVV10 against HSE06": {"on_each_member's_sign": {"agree": 23, "disagree": 0, "too_close_to_tell": 1}, "on_each_pair's_order": {"agree": 226, "disagree": 1, "too_close_to_tell": 49}, "mean_difference": 0.0529, "mean_absolute_difference_as_percent_of_the_mean_size": 12.7, "mean_absolute_difference_in_changes_between_members_as_percent_of_their_mean_size": 12.0}, "rev-vdW-DF2 against HSE06": {"on_each_member's_sign": {"agree": 22, "disagree": 0}, "on_each_pair's_order": {"agree": 186, "disagree": 0, "too_close_to_tell": 45}, "mean_difference": 0.0641, "mean_absolute_difference_as_percent_of_the_mean_size": 13.0, "mean_absolute_difference_in_changes_between_members_as_percent_of_their_mean_size": 12.7}}}]}